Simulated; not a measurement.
{"formula": "Hf5CrRu4", "space_group": "Pmma", "property": "Mössbauer parameters", "of": {"nucleus": "99Ru"}, "method": {"name": "r²SCAN", "program": "dft", "known_error": "In our tests its isomer shifts missed 11 measured ones by 0.06 mm/s on average, of a range of 1.9."}, "notes": ["The parameters are for atoms at rest. Velocities are for the γ ray of 89.4 keV. The coupling is eQVzz, for the excited level's tabulated quadrupole moment Q of +231 mb (Stone, IAEA, INDC(NDS)-0833, 2021). A site's number counts its element's sites in the structure's order.", "The hyperfine field rests on the calculated magnetic order, leaves out its orbital and dipolar parts, which can be as large, and isn't given as a value. In our tests on two oxides, with parallel spins, it was 0.9 and 2.9 times the measured one.", "The isomer shift is against Ru metal, from the density at the nucleus by a straight line that is fitted to the measured shifts of 11 sites. Four of those are complex ions, which we calculated in salts of our own choice. We haven't compared this nucleus's calculated couplings with measured ones.", "Spin–orbit coupling is left out, which can move the gradients at and beside Hf. In our tests it moved some heavy elements' by next to nothing, and Bi's in Bi₂Se₃ by over half.", "The gradients are those of the magnetic state, whose order, uneven filling of the orbitals or slight distortion can give a site a gradient or an asymmetry that the structure's symmetry forbids.", "The remaining notes are on the crystal's structure and ground state.", "r²SCAN puts the magnetic metals Cr, Fe and Co too low in energy beside many of their compounds, so one that has been made can seem unstable, most of all where that element is among its competing phases.", "r²SCAN can give a metal moments that are too large, or that the real one lacks, and can choose the wrong order."], "structure": {"cell": {"a": 4.561, "b": 16.211, "c": 4.578}, "sites": [["Hf", "2e", 0.25, 0, 0.25], ["Hf", "4k", 0.25, 0.1997, 0.2496], ["Hf", "4k", 0.25, 0.3984, 0.2497], ["Cr", "2f", 0.25, 0.5, 0.7269], ["Ru", "4k", 0.25, 0.0996, 0.7498], ["Ru", "4k", 0.25, 0.2984, 0.7487]], "relaxed_in": "r²SCAN", "starting_structure": "a calculated one from the Alexandria database"}, "values": {"sites": {"Ru1": {"isomer_shift_mm_per_s": -0.1, "quadrupole_coupling_mm_per_s": -0.05, "Vzz_1e21_V_per_m2": -0.6, "asymmetry": 0.49, "Vzz_axis": "along b", "contact_hyperfine_field_T": null}, "Ru2": {"isomer_shift_mm_per_s": -0.08, "quadrupole_coupling_mm_per_s": -0.09, "Vzz_1e21_V_per_m2": -1.13, "asymmetry": 0.35, "Vzz_axis": "along b", "contact_hyperfine_field_T": null}}, "mean_isomer_shift_mm_per_s": -0.09}, "ground_state": {"method": "r²SCAN", "program": "dft", "energy_above_hull_meV_per_atom": 28, "magnetic_order": "antiferromagnetic"}, "notes_on_the_results": {"notes": ["At Ru1, a coarser mesh of k-points changes the quadrupole coupling by 0.01 mm/s.", "At Ru1 the calculation gives a contact hyperfine field of size 1.7 T.", "At Ru2, a coarser mesh of k-points changes the quadrupole coupling by 0.01 mm/s.", "At Ru2 the calculation gives a contact hyperfine field of size 5.7 T.", "By Löwdin's projections, Ru1's d orbitals hold 7.42 electrons, and dxy + dx²−y² − (dxz + dyz)/2 − dz² is 0.00, with z along the axis of Vzz; Ru2's d orbitals hold 7.42 electrons, and dxy + dx²−y² − (dxz + dyz)/2 − dz² is +0.02, with z along the axis of Vzz. These counts move charge from anions to cations, so they compare only between sites with like neighbours, and to about 0.03 electron. A positive imbalance makes Vzz more positive, but uneven p orbitals, which aren't counted, often outweigh it.", "The remaining notes are on the crystal's structure and ground state.", "The crystal's relaxation began in space group P4/mmm with 10 atoms in the primitive cell, and didn't keep that symmetry.", "Against the structure on which the magnetic orders were first compared, the lowest one's relaxation shifts atoms by up to 0.11 Å."]}, "run_times": {"this_property": ["r²SCAN single point with electric field gradients, 2 runs (40 atoms, spin-polarised): 2.4 min (84 k-points) and 6.2 min (144 k-points) on 16 vCPUs.", "r²SCAN single point (40 atoms, 128 k-points, spin-polarised): 7.3 min on 16 vCPUs (Intel Xeon).", "Together these used 4.2 vCPU-hours."]}}